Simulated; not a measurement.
{"material": "Pnma Ni₂Ge(001) on R32 Ni₃Se₂(01-12)", "family": "joints between two conductors", "design": {"substrate": "Ni3Se2", "film": "Ni2Ge", "fit": 1}, "method": "One abrupt interface between two stoichiometric slabs in vacuum, at 0 K, with the film strained to the substrate. Indices are on the axes of each space group's standard setting. Each crystal was relaxed beforehand in r²SCAN+rVV10 in VASP. The learned potential PET-MAD ranked its faces and endings, and with D3 chose the arrangement, and but for magnetic metals and some other magnets set the film's thinning and inner displacements and each slab's far face, which DFT holds as they are. r²SCAN+rVV10 in our DFT code (PAW, 480 eV, dipole correction) relaxed up to 6 Å on each side of the interface, and the same atoms of each slab alone, for up to three pairs of endings. The values are those of the pair with the highest work of separation less the cost of its two cuts, which is the potential's less what the bare slabs gain in DFT.", "check_against_measurements": {"summary": "The works were compared with published values for 30 pairs. The 6 pairs of solid elements, whose values rest on estimated surface energies, were 0.27 J/m² off (root mean square), but the 24 of a metal on a carbide, nitride or boride, mostly measured as liquid drops and then raised by 28% (the median by which the solid metals' calculated surface energies exceed their liquids' measured surface tensions), were 1.3 J/m² too high on average, and their differences hardly beat predicting none (1.15 against 1.26 J/m²). The work functions of 41 faces, nearly all of elements, were 0.31 eV off, and 0.11 eV too low on average. Works between other compounds, and the distance, are unchecked. About a fifth of the library was added after this comparison: most of its magnets, ordered alloys and semimetals, every crystal of over 24 atoms, and those with Pr, Nd or a noble gas.", "properties": {"work of separation": {"bar": "missed, with an error in a change of 1.18 J/m², against a bar of 0.45 and 1.44 for predicting no change", "least_change_taken_as_resolved": "1.45 J/m²"}, "contact potential": {"bar": "missed, with an error in a change of 0.41 eV, against a bar of 0.30 and 0.82 for predicting no change", "least_change_taken_as_resolved": "0.45 eV"}}}, "warnings": ["Nothing tests how far the two crystals would react in time, or whether this interface could be grown. Other faces, endings or oxygen contents can give very different values."], "caution": "Some of these results are doubtful; see the notes after them.", "substrate": {"formula": "Ni3Se2", "space_group": "R32", "lattice_lengths_A": [5.96, 5.96, 7.173], "face": "(01-12)", "cells_in_the_ending": 1, "outer_planes_before_relaxing": "Se, Ni at 0.8 Å, Ni at 1.5 Å, Ni at 2.3 Å (the cut goes through a plane of Se₂, and leaves it partly filled, with Se)", "on_the_relaxed_bare_face": "each element's outermost atom lies at a depth of 0.0 Å for Se and 0.8 Å for Ni", "bare_work_function_eV": 4.9}, "film": {"formula": "Ni2Ge", "space_group": "Pnma", "lattice_lengths_A": [5.055, 3.787, 7.165], "face": "(001)", "cells_in_the_ending": 1, "outer_planes_before_relaxing": "Ni, Ge at 0.4 Å, Ni at 1.1 Å, Ni at 1.7 Å", "on_the_relaxed_bare_face": "each element's outermost atom lies at a depth of 0.0 Å for Ni and 0.1 Å for Ge", "note": "The lattice lengths are the unstrained crystal's, and the bare levels the strained film's.", "bare_work_function_eV": 4.6}, "fit": "4 cells of Ni₂Ge(001) on 3 of Ni₃Se₂(01-12), with [010] along [2-201], in 74.9 Å² and 156 atoms; the film is strained by +1.7% and −3.8% in the plane and +1.6% along its normal", "values": {"work_of_separation_J_per_m2": 1.98, "shortest_distance_across_A": 2.23, "contact_potential_eV": -0.3}, "standard_errors": {"work_of_separation_J_per_m2": 0.01, "contact_potential_eV": 0.06, "shortest_distance_across_A": 0.01}, "definitions": {"work_of_separation_J_per_m2": "The energy to part the interface into two relaxed slabs, with the film still strained.", "shortest_distance_across_A": "The shortest distance between an atom of the substrate and one of the film.", "contact_potential_eV": "The film's work function less the substrate's, on the bare faces that join.", "standard_errors": "Rough allowances for tied endings, a field in a slab, charge in r²SCAN's bands or a semimetal's gap on the k-mesh. They aren't statistical, and leave out the method's own error."}, "search": ["the learned potential PET-MAD, with D3's dispersion, relaxed 48 placings of 3 pairs of endings, and has a work of separation of 2.25 J/m² for this one", "Ni₃Se₂ ends, before relaxing and in one cell of its face, in Se, Ni at 0.8 Å, Ni at 1.5 Å, Ni at 2.3 Å (the cut goes through a plane of Se₂, and leaves it partly filled, with Se)", "Ni₂Ge ends, before relaxing and in one cell of its face, in Ni, Ge at 0.4 Å, Ni at 1.1 Å, Ni at 1.7 Å"], "other_endings": ["in the same DFT with Ni₂Ge ending in Ni, Ni at 0.6 Å, Ge at 1.3 Å, Ni at 1.7 Å, which ranks 0.09 J/m² behind: contact potential −0.17 eV and work of separation 2.00 J/m², with a bare work function of 4.73 eV for Ni₂Ge and Ni–Se nearest across (its joined cell's furthest atom, of Se, moved 2.31 Å; less sure, for a rearranged joined cell and the start of a reaction or of mixing)", "in the same DFT with Ni₂Ge ending in Ge, Ni at 0.4 Å, Ni at 1.2 Å, Ge at 1.6 Å, which ranks 0.73 J/m² behind: contact potential +0.02 eV and work of separation 1.36 J/m², with a bare work function of 4.92 eV for Ni₂Ge and Ge–Ni nearest across (its joined cell's furthest atom, of Ni, moved 2.14 Å; less sure, for a rearranged joined cell)", "another pair of endings ties with the first, in this ranking or in the potential's alone, so its values could have come first"], "bonding": "shortest distance across 2.23 Å (Ni–Se, the film's atom first); contacts within 1.17 times their covalent radii and 0.7 Å of both atoms' shortest: Ni–Se 12.0 per nm² at 2.23–2.73 Å, Ge–Ni 12.0 per nm² at 2.26–2.53 Å, Ni–Ni 13.3 per nm² at 2.45–2.88 Å", "structure": {"cell_A": [[4.19, 5.96, 0.0], [-8.38, 5.96, 0.0], [0.0, 0.0, 40.32]], "symbols": "Se Ni Ni Ni Se Se Ni Ni Ni Se Se Ni Ni Ni Se Se Ni Ni Ni Se Se Ni Ni Ni Se Se Ni Ni Ni Se Se Ni Ni Ni Se Se Ni Ni Ni Se Se Ni Ni Ni Se Se Ni Ni Ni Se Se Ni Ni Ni Se Se Ni Ni Ni Se Ni Ge Ni Ni Ge Ni Ni Ge Ni Ni Ge Ni Ni Ge Ni Ni Ge Ni Ni Ge Ni Ni Ge Ni Ni Ge Ni Ni Ge Ni Ni Ge Ni Ni Ge Ni Ni Ge Ni Ni Ge Ni Ni Ge Ni Ni Ge Ni Ni Ge Ni Ni Ge Ni Ni Ge Ni Ni Ge Ni Ni Ge Ni Ni Ge Ni Ni Ge Ni Ni Ge Ni Ni Ge Ni Ni Ge Ni Ni Ge Ni Ni Ge Ni Ni Ge Ni Ni Ge Ni Ni Ge Ni Ni Ge Ni", "substrate_atoms": 60, "positions_from_the_learned_potential_A": [[-3.42, 8.88, 7.23], [-1.33, 9.35, 8.06], [-0.01, 7.49, 8.9], [-3.34, 9.74, 9.46], [-3.18, 5.95, 10.15], [-1.24, 8.95, 10.3], [-1.12, 6.71, 10.97], [-4.29, 4.49, 11.69], [-3.23, 6.7, 12.41], [-3.18, 8.94, 13.12], [-1.16, 5.96, 13.22], [-1.1, 9.68, 13.91], [-0.05, 7.48, 14.64], [-3.21, 9.65, 15.36], [-3.14, 6.02, 16.24], [-1.11, 8.89, 16.18], [-1.04, 6.72, 17.2], [-4.21, 10.28, 17.63], [-3.28, 6.71, 18.47], [-0.37, 4.81, 18.42], [0.77, 2.92, 7.23], [-5.52, 9.35, 8.06], [-4.2, 7.49, 8.9], [0.85, 3.78, 9.46], [-7.37, 5.95, 10.15], [-5.43, 8.95, 10.3], [-5.31, 6.71, 10.97], [-4.29, 10.45, 11.69], [-7.42, 6.7, 12.41], [1.01, 2.98, 13.12], [-5.35, 5.96, 13.22], [-5.29, 9.65, 13.92], [-4.23, 7.43, 14.69], [1.0, 3.69, 15.42], [-7.39, 5.92, 16.06], [-5.35, 8.87, 16.24], [-5.39, 6.7, 17.04], [1.77, 4.24, 17.96], [-7.92, 6.38, 18.8], [-6.32, 4.55, 18.67], [-3.42, 2.92, 7.23], [-1.33, 3.39, 8.06], [-0.01, 1.53, 8.9], [-3.34, 3.78, 9.46], [1.01, 5.95, 10.15], [-1.24, 2.99, 10.3], [3.07, 6.71, 10.97], [-0.1, 4.49, 11.69], [0.96, 6.7, 12.41], [-3.18, 2.98, 13.12], [3.03, 5.96, 13.22], [-1.09, 3.72, 13.86], [-0.04, 1.48, 14.6], [-3.18, 3.81, 15.35], [1.01, 5.93, 15.96], [-1.13, 2.94, 16.02], [3.09, 6.58, 16.75], [-4.27, 4.48, 17.6], [1.02, 8.06, 17.13], [-1.69, 1.53, 18.77], [-3.66, 2.73, 33.09], [-1.67, 1.32, 33.0], [-3.78, 5.05, 32.08], [-1.66, 3.54, 31.79], [-3.81, 2.83, 30.85], [-1.59, 1.25, 30.56], [-3.4, 4.77, 29.59], [-1.11, 3.15, 29.29], [-3.24, 2.42, 28.52], [-1.16, 0.95, 27.95], [-3.2, 4.62, 27.28], [-1.3, 3.28, 26.9], [-3.7, 2.75, 25.98], [-1.81, 1.41, 25.61], [-3.84, 5.08, 24.9], [-1.74, 3.61, 24.35], [-3.89, 2.89, 23.62], [-1.58, 1.25, 23.31], [-3.43, 4.76, 22.3], [-1.08, 3.14, 22.05], [-3.29, 2.5, 21.25], [-1.18, 0.88, 20.88], [-3.37, 4.75, 19.84], [-1.48, 3.48, 19.84], [-7.85, 5.71, 33.09], [-5.86, 4.3, 33.0], [0.41, 2.07, 32.08], [-5.85, 6.52, 31.79], [-8.0, 5.81, 30.85], [-5.78, 4.23, 30.56], [0.79, 1.79, 29.59], [-5.3, 6.13, 29.29], [-7.42, 5.4, 28.52], [-5.35, 3.93, 27.95], [1.0, 1.65, 27.28], [-5.49, 6.26, 26.9], [-7.89, 5.73, 25.98], [-6.0, 4.39, 25.61], [0.36, 2.1, 24.89], [-5.95, 6.57, 24.37], [-8.07, 5.88, 23.58], [-5.78, 4.24, 23.27], [0.84, 1.77, 22.22], [-5.39, 6.16, 22.02], [-7.47, 5.38, 21.21], [-5.38, 3.86, 20.74], [1.6, 2.28, 19.34], [-5.44, 6.4, 19.67], [-1.57, 5.71, 33.09], [0.42, 4.3, 33.0], [-1.68, 8.03, 32.08], [0.44, 6.52, 31.79], [-1.71, 5.81, 30.85], [0.51, 4.23, 30.56], [-1.3, 7.75, 29.59], [0.99, 6.13, 29.29], [-1.14, 5.4, 28.52], [0.94, 3.93, 27.95], [-1.1, 7.6, 27.28], [0.79, 6.26, 26.9], [-1.6, 5.73, 25.98], [0.29, 4.39, 25.61], [-1.74, 8.06, 24.9], [0.34, 6.58, 24.36], [-1.81, 5.87, 23.6], [0.52, 4.26, 23.27], [-1.26, 7.73, 22.26], [0.94, 6.19, 22.0], [-1.2, 5.46, 21.26], [0.97, 4.06, 20.71], [-1.41, 7.58, 19.7], [0.6, 6.47, 19.67], [-5.76, 8.69, 33.09], [-3.77, 7.28, 33.0], [2.51, 5.05, 32.08], [-3.75, 9.5, 31.79], [-5.9, 8.79, 30.85], [-3.68, 7.21, 30.56], [2.89, 4.77, 29.59], [-3.2, 9.11, 29.29], [-5.33, 8.38, 28.52], [-3.25, 6.91, 27.95], [3.09, 4.62, 27.28], [-3.4, 9.24, 26.9], [-5.8, 8.71, 25.98], [-3.9, 7.37, 25.61], [2.45, 5.08, 24.9], [-3.85, 9.57, 24.36], [-6.0, 8.84, 23.62], [-3.71, 7.21, 23.31], [2.9, 4.76, 22.31], [-3.21, 9.1, 22.03], [-5.35, 8.43, 21.25], [-3.31, 6.86, 20.93], [3.17, 4.62, 19.85], [-3.48, 8.92, 19.67]], "relaxed_positions_A": [[-3.42, 8.88, 7.23], [-1.33, 9.35, 8.06], [-0.01, 7.49, 8.9], [-3.34, 9.74, 9.46], [-3.18, 5.95, 10.15], [-1.24, 8.95, 10.3], [-1.12, 6.71, 10.97], [-4.29, 4.49, 11.69], [-3.23, 6.7, 12.41], [-3.18, 8.94, 13.12], [-1.16, 5.96, 13.22], [-1.09, 9.67, 13.92], [-0.03, 7.47, 14.65], [-3.22, 9.65, 15.36], [-3.12, 6.03, 16.27], [-1.09, 8.88, 16.17], [-1.02, 6.74, 17.34], [-4.21, 10.3, 17.62], [-3.32, 6.69, 18.48], [-0.38, 4.76, 18.45], [0.77, 2.92, 7.23], [-5.52, 9.35, 8.06], [-4.2, 7.49, 8.9], [0.85, 3.78, 9.46], [-7.37, 5.95, 10.15], [-5.43, 8.95, 10.3], [-5.31, 6.71, 10.97], [-4.29, 10.45, 11.69], [-7.42, 6.7, 12.41], [1.01, 2.98, 13.12], [-5.35, 5.96, 13.22], [-5.28, 9.65, 13.93], [-4.22, 7.44, 14.69], [1.02, 3.67, 15.38], [-7.39, 5.92, 16.03], [-5.33, 8.86, 16.22], [-5.41, 6.71, 17.1], [1.76, 4.23, 17.93], [-7.91, 6.41, 18.81], [-6.33, 4.54, 18.66], [-3.42, 2.92, 7.23], [-1.33, 3.39, 8.06], [-0.01, 1.53, 8.9], [-3.34, 3.78, 9.46], [1.01, 5.95, 10.15], [-1.24, 2.99, 10.3], [3.07, 6.71, 10.97], [-0.1, 4.49, 11.69], [0.96, 6.7, 12.41], [-3.18, 2.98, 13.12], [3.03, 5.96, 13.22], [-1.09, 3.72, 13.87], [-0.05, 1.5, 14.59], [-3.19, 3.84, 15.35], [1.02, 5.89, 15.97], [-1.11, 2.97, 16.03], [3.11, 6.6, 16.78], [-4.29, 4.46, 17.6], [1.05, 8.05, 17.09], [-1.73, 1.52, 18.79], [-3.69, 2.75, 33.1], [-1.7, 1.33, 33.02], [-3.81, 5.06, 32.1], [-1.68, 3.55, 31.81], [-3.83, 2.84, 30.86], [-1.61, 1.27, 30.58], [-3.42, 4.78, 29.61], [-1.13, 3.16, 29.3], [-3.26, 2.44, 28.54], [-1.18, 0.96, 27.97], [-3.22, 4.64, 27.29], [-1.33, 3.3, 26.92], [-3.73, 2.76, 26.0], [-1.83, 1.42, 25.63], [-3.87, 5.1, 24.95], [-1.78, 3.63, 24.33], [-3.92, 2.89, 23.64], [-1.62, 1.25, 23.32], [-3.43, 4.75, 22.32], [-1.06, 3.12, 22.07], [-3.3, 2.47, 21.29], [-1.16, 0.9, 20.88], [-3.34, 4.73, 19.85], [-1.46, 3.44, 19.87], [-7.88, 5.73, 33.1], [-5.89, 4.31, 33.02], [0.38, 2.08, 32.1], [-5.87, 6.53, 31.81], [-8.02, 5.82, 30.86], [-5.8, 4.25, 30.58], [0.77, 1.8, 29.61], [-5.32, 6.14, 29.3], [-7.45, 5.41, 28.54], [-5.37, 3.94, 27.97], [0.97, 1.66, 27.29], [-5.52, 6.28, 26.92], [-7.92, 5.74, 26.0], [-6.02, 4.4, 25.63], [0.33, 2.12, 24.94], [-5.98, 6.59, 24.35], [-8.11, 5.89, 23.6], [-5.81, 4.23, 23.28], [0.86, 1.76, 22.24], [-5.38, 6.15, 22.03], [-7.46, 5.37, 21.26], [-5.36, 3.83, 20.7], [1.7, 2.29, 19.26], [-5.45, 6.37, 19.71], [-1.59, 5.73, 33.1], [0.39, 4.31, 33.02], [-1.71, 8.04, 32.1], [0.41, 6.53, 31.81], [-1.74, 5.82, 30.86], [0.48, 4.25, 30.58], [-1.33, 7.76, 29.61], [0.96, 6.14, 29.3], [-1.17, 5.41, 28.54], [0.91, 3.94, 27.97], [-1.13, 7.62, 27.29], [0.77, 6.28, 26.92], [-1.63, 5.74, 26.0], [0.26, 4.4, 25.63], [-1.78, 8.08, 24.95], [0.3, 6.59, 24.33], [-1.85, 5.89, 23.63], [0.51, 4.27, 23.29], [-1.27, 7.72, 22.28], [0.96, 6.15, 22.0], [-1.2, 5.43, 21.31], [0.97, 4.01, 20.69], [-1.41, 7.57, 19.7], [0.58, 6.42, 19.69], [-5.78, 8.71, 33.1], [-3.8, 7.29, 33.02], [2.48, 5.06, 32.1], [-3.78, 9.51, 31.81], [-5.93, 8.8, 30.86], [-3.71, 7.23, 30.58], [2.86, 4.78, 29.61], [-3.23, 9.12, 29.3], [-5.36, 8.39, 28.54], [-3.28, 6.92, 27.97], [3.06, 4.64, 27.29], [-3.42, 9.26, 26.92], [-5.82, 8.72, 26.0], [-3.93, 7.38, 25.63], [2.42, 5.1, 24.95], [-3.88, 9.59, 24.32], [-6.02, 8.85, 23.63], [-3.73, 7.24, 23.32], [2.9, 4.74, 22.3], [-3.2, 9.09, 22.0], [-5.36, 8.43, 21.26], [-3.31, 6.84, 20.92], [3.19, 4.64, 19.84], [-3.48, 8.9, 19.64]], "largest_force_eV_per_A": 0.025}, "notes_on_the_results": {"warnings": ["The joined cell has rearranged, moving an atom of Se in Ni₃Se₂ by 1.8 Å and an atom of Ge in Ni₂Ge by 1.2 Å, and another search could end elsewhere.", "The crystals have begun to react or mix, and the values include that. These atoms have lost at least half of their shortest bonds to their own crystal, and are bonded to the other: 1 Se of Ni₃Se₂ (from Ni to Ni) and 1 Ge of Ni₂Ge (from Ni to Ni)."]}, "run_times": ["structure search with the learned potential PET-MAD and D3 (156 atoms): 448 s on 16 vCPUs (Intel Xeon).", "r²SCAN+rVV10 relaxation of a slab in our DFT code, 7 runs (60 to 156 atoms): 66 to 719 s each on 16 vCPUs (Intel Xeon).", "r²SCAN+rVV10 single point of a slab in our DFT code, 3 runs (156 atoms): 279 to 682 s each on 60 vCPUs (AMD EPYC, Intel Xeon).", "r²SCAN+rVV10 single point of a slab in our DFT code, 4 runs (60 to 96 atoms): 173 to 375 s each on 16 vCPUs (Intel Xeon)."]}